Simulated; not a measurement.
{"formula": "KLaP4O12", "space_group": "P2_1", "property": "infrared spectrum", "method": {"name": "r²SCAN, from the harmonic vibrations at Γ and the Born charges", "program": "dft", "known_error": "In our tests of r²SCAN on 200 measured infrared and Raman lines of 41 crystals, half of the frequencies were within 1.6% and nine in ten within 7%, soft ones worst, but no intensity was compared with a measurement."}, "notes": ["By symmetry, the optical modes are 53A + 52B, seen in both Raman and infrared spectra.", "Only a few kinds of bond are examined in naming a mode's motion, so it may also stretch others.", "The lines are at their harmonic, transverse frequencies. Stability away from Γ wasn't calculated. Intensities are areas, averaged over directions and for a mole of the formula as it's written. A relative one has the largest as 100. Brackets give the direction of the field that is absorbed. Only the main shares of the kinetic energy are given.", "The remaining notes are on the crystal's structure and ground state.", "The gap in r²SCAN is typically 20 to 30% too narrow, by our tests."], "caution": "Some of these results are doubtful; see the notes after them.", "values": {"infrared_active_lines": 105, "strongest_line_cm-1": 895, "its_intensity_km_per_mol": 1470, "total_intensity_km_per_mol": 13608, "highest_polar_longitudinal_frequency_cm-1": 1323, "lines": [{"frequency_cm-1": 63, "symmetry": "A (∥ b)", "relative_intensity": 0, "raman_active": true, "kinetic_energy": "O 51%, P 25%"}, {"frequency_cm-1": 67, "symmetry": "B (⊥ b)", "relative_intensity": 0, "raman_active": true, "kinetic_energy": "K 51%, O 41%"}, {"frequency_cm-1": 70, "symmetry": "A (∥ b)", "relative_intensity": 0, "raman_active": true, "kinetic_energy": "K 63%, O 20%"}, {"frequency_cm-1": 70, "symmetry": "B (⊥ b)", "relative_intensity": 0, "raman_active": true, "kinetic_energy": "O 54%, K 35%"}, {"frequency_cm-1": 80, "symmetry": "A (∥ b)", "relative_intensity": 0, "raman_active": true, "kinetic_energy": "O 55%, K 23%, P 21%"}, {"frequency_cm-1": 84, "symmetry": "B (⊥ b)", "relative_intensity": 0, "raman_active": true, "kinetic_energy": "O 59%, La 19%, P 16%"}, {"frequency_cm-1": 88, "symmetry": "A (∥ b)", "relative_intensity": 0, "raman_active": true, "kinetic_energy": "O 67%"}, {"frequency_cm-1": 94, "symmetry": "B (⊥ b)", "relative_intensity": 0, "raman_active": true, "kinetic_energy": "O 86%"}, {"frequency_cm-1": 97, "symmetry": "A (∥ b)", "relative_intensity": 0, "raman_active": true, "kinetic_energy": "O 46%, La 28%, K 20%"}, {"frequency_cm-1": 108, "symmetry": "B (⊥ b)", "relative_intensity": 0, "raman_active": true, "kinetic_energy": "O 40%, K 38%"}, {"frequency_cm-1": 110, "symmetry": "A (∥ b)", "relative_intensity": 0, "raman_active": true, "kinetic_energy": "O 43%, La 28%, K 22%"}, {"frequency_cm-1": 115, "symmetry": "A (∥ b)", "relative_intensity": 0, "raman_active": true, "kinetic_energy": "O 65%, P 21%"}, {"frequency_cm-1": 118, "symmetry": "B (⊥ b)", "relative_intensity": 0, "raman_active": true, "kinetic_energy": "O 69%, P 19%"}, {"frequency_cm-1": 123, "symmetry": "B (⊥ b)", "relative_intensity": 0, "raman_active": true, "kinetic_energy": "O 55%, La 18%, K 17%"}, {"frequency_cm-1": 134, "symmetry": "B (⊥ b)", "relative_intensity": 2, "raman_active": true, "kinetic_energy": "K 40%, O 31%, La 19%"}, {"frequency_cm-1": 134, "symmetry": "A (∥ b)", "relative_intensity": 2, "raman_active": true, "kinetic_energy": "O 34%, K 29%, La 29%"}, {"frequency_cm-1": 140, "symmetry": "B (⊥ b)", "relative_intensity": 6, "raman_active": true, "kinetic_energy": "O 41%, K 26%, P 17%"}, {"frequency_cm-1": 141, "symmetry": "A (∥ b)", "relative_intensity": 0, "raman_active": true, "kinetic_energy": "K 47%, La 23%, O 22%"}, {"frequency_cm-1": 147, "symmetry": "A (∥ b)", "relative_intensity": 0, "raman_active": true, "kinetic_energy": "O 48%, P 19%, K 18%"}, {"frequency_cm-1": 150, "symmetry": "B (⊥ b)", "relative_intensity": 4, "raman_active": true, "kinetic_energy": "K 61%, O 29%"}, {"frequency_cm-1": 151, "symmetry": "A (∥ b)", "relative_intensity": 0, "raman_active": true, "kinetic_energy": "O 65%, P 24%"}, {"frequency_cm-1": 157, "symmetry": "A (∥ b)", "relative_intensity": 0, "raman_active": true, "kinetic_energy": "O 68%, La 24%"}, {"frequency_cm-1": 158, "symmetry": "B (⊥ b)", "relative_intensity": 3, "raman_active": true, "kinetic_energy": "La 60%, O 31%"}, {"frequency_cm-1": 164, "symmetry": "A (∥ b)", "relative_intensity": 13, "raman_active": true, "kinetic_energy": "O 52%, La 31%"}, {"frequency_cm-1": 169, "symmetry": "B (⊥ b)", "relative_intensity": 5, "raman_active": true, "kinetic_energy": "O 60%, La 22%, P 16%"}, {"frequency_cm-1": 169, "symmetry": "A (∥ b)", "relative_intensity": 0, "raman_active": true, "kinetic_energy": "O 48%, La 23%, K 20%"}, {"frequency_cm-1": 181, "symmetry": "B (⊥ b)", "relative_intensity": 12, "raman_active": true, "kinetic_energy": "O 57%, La 24%, P 16%"}, {"frequency_cm-1": 187, "symmetry": "A (∥ b)", "relative_intensity": 0, "raman_active": true, "kinetic_energy": "O 79%"}, {"frequency_cm-1": 188, "symmetry": "B (⊥ b)", "relative_intensity": 3, "raman_active": true, "kinetic_energy": "O 78%"}, {"frequency_cm-1": 196, "symmetry": "B (⊥ b)", "relative_intensity": 6, "raman_active": true, "kinetic_energy": "O 75%, P 16%"}, {"frequency_cm-1": 203, "symmetry": "A (∥ b)", "relative_intensity": 0, "raman_active": true, "kinetic_energy": "O 71%, P 21%"}, {"frequency_cm-1": 210, "symmetry": "B (⊥ b)", "relative_intensity": 1, "raman_active": true, "kinetic_energy": "O 75%, P 20%"}, {"frequency_cm-1": 213, "symmetry": "A (∥ b)", "relative_intensity": 0, "raman_active": true, "kinetic_energy": "O 80%"}, {"frequency_cm-1": 223, "symmetry": "A (∥ b)", "relative_intensity": 7, "raman_active": true, "kinetic_energy": "O 85%"}, {"frequency_cm-1": 240, "symmetry": "B (⊥ b)", "relative_intensity": 0, "raman_active": true, "kinetic_energy": "O 90%"}, {"frequency_cm-1": 263, "symmetry": "A (∥ b)", "relative_intensity": 0, "raman_active": true, "kinetic_energy": "O 82%, P 17%"}, {"frequency_cm-1": 264, "symmetry": "B (⊥ b)", "relative_intensity": 2, "raman_active": true, "kinetic_energy": "O 83%"}, {"frequency_cm-1": 265, "symmetry": "A (∥ b)", "relative_intensity": 0, "raman_active": true, "kinetic_energy": "O 96%"}, {"frequency_cm-1": 273, "symmetry": "B (⊥ b)", "relative_intensity": 0, "raman_active": true, "kinetic_energy": "O 85%"}, {"frequency_cm-1": 304, "symmetry": "B (⊥ b)", "relative_intensity": 3, "raman_active": true, "kinetic_energy": "O 97%"}, {"frequency_cm-1": 311, "symmetry": "A (∥ b)", "relative_intensity": 0, "raman_active": true, "kinetic_energy": "O 93%"}, {"frequency_cm-1": 315, "symmetry": "A (∥ b)", "relative_intensity": 0, "raman_active": true, "kinetic_energy": "O 91%"}, {"frequency_cm-1": 322, "symmetry": "B (⊥ b)", "relative_intensity": 1, "raman_active": true, "kinetic_energy": "O 86%"}, {"frequency_cm-1": 323, "symmetry": "A (∥ b)", "relative_intensity": 1, "raman_active": true, "kinetic_energy": "O 92%"}, {"frequency_cm-1": 327, "symmetry": "B (⊥ b)", "relative_intensity": 0, "raman_active": true, "kinetic_energy": "O 87%"}, {"frequency_cm-1": 335, "symmetry": "A (∥ b)", "relative_intensity": 0, "raman_active": true, "kinetic_energy": "O 90%"}, {"frequency_cm-1": 340, "symmetry": "B (⊥ b)", "relative_intensity": 0, "raman_active": true, "kinetic_energy": "O 88%"}, {"frequency_cm-1": 365, "symmetry": "A (∥ b)", "relative_intensity": 0, "raman_active": true, "kinetic_energy": "O 83%, P 17%"}, {"frequency_cm-1": 369, "symmetry": "B (⊥ b)", "relative_intensity": 4, "raman_active": true, "kinetic_energy": "O 80%, P 20%"}, {"frequency_cm-1": 385, "symmetry": "A (∥ b)", "relative_intensity": 0, "raman_active": true, "kinetic_energy": "O 79%, P 20%"}, {"frequency_cm-1": 392, "symmetry": "B (⊥ b)", "relative_intensity": 0, "raman_active": true, "kinetic_energy": "O 76%, P 24%"}, {"frequency_cm-1": 397, "symmetry": "B (⊥ b)", "relative_intensity": 3, "raman_active": true, "kinetic_energy": "O 94%"}, {"frequency_cm-1": 397, "symmetry": "A (∥ b)", "relative_intensity": 0, "raman_active": true, "kinetic_energy": "O 94%"}, {"frequency_cm-1": 427, "symmetry": "A (∥ b)", "relative_intensity": 0, "raman_active": true, "kinetic_energy": "O 78%, P 22%"}, {"frequency_cm-1": 429, "symmetry": "B (⊥ b)", "relative_intensity": 17, "raman_active": true, "kinetic_energy": "O 76%, P 24%"}, {"frequency_cm-1": 448, "symmetry": "B (⊥ b)", "relative_intensity": 2, "raman_active": true, "kinetic_energy": "O 80%, P 20%"}, {"frequency_cm-1": 450, "symmetry": "A (∥ b)", "relative_intensity": 1, "raman_active": true, "kinetic_energy": "O 78%, P 21%"}, {"frequency_cm-1": 467, "symmetry": "A (∥ b)", "relative_intensity": 0, "raman_active": true, "kinetic_energy": "O 69%, P 31%"}, {"frequency_cm-1": 468, "symmetry": "B (⊥ b)", "relative_intensity": 47, "raman_active": true, "kinetic_energy": "O 70%, P 30%"}, {"frequency_cm-1": 482, "symmetry": "A (∥ b)", "relative_intensity": 10, "raman_active": true, "kinetic_energy": "O 74%, P 26%"}, {"frequency_cm-1": 489, "symmetry": "B (⊥ b)", "relative_intensity": 3, "raman_active": true, "kinetic_energy": "O 79%, P 21%"}, {"frequency_cm-1": 493, "symmetry": "A (∥ b)", "relative_intensity": 7, "raman_active": true, "kinetic_energy": "O 69%, P 30%"}, {"frequency_cm-1": 501, "symmetry": "B (⊥ b)", "relative_intensity": 4, "raman_active": true, "kinetic_energy": "O 69%, P 30%"}, {"frequency_cm-1": 524, "symmetry": "B (⊥ b)", "relative_intensity": 10, "raman_active": true, "kinetic_energy": "O 77%, P 22%"}, {"frequency_cm-1": 526, "symmetry": "A (∥ b)", "relative_intensity": 0, "raman_active": true, "kinetic_energy": "O 70%, P 30%"}, {"frequency_cm-1": 529, "symmetry": "A (∥ b)", "relative_intensity": 4, "raman_active": true, "kinetic_energy": "O 76%, P 24%"}, {"frequency_cm-1": 533, "symmetry": "B (⊥ b)", "relative_intensity": 15, "raman_active": true, "kinetic_energy": "O 68%, P 32%"}, {"frequency_cm-1": 534, "symmetry": "B (⊥ b)", "relative_intensity": 16, "raman_active": true, "kinetic_energy": "O 69%, P 31%"}, {"frequency_cm-1": 551, "symmetry": "A (∥ b)", "relative_intensity": 0, "raman_active": true, "kinetic_energy": "O 73%, P 27%"}, {"frequency_cm-1": 560, "symmetry": "A (∥ b)", "relative_intensity": 0, "raman_active": true, "kinetic_energy": "O 71%, P 28%"}, {"frequency_cm-1": 564, "symmetry": "B (⊥ b)", "relative_intensity": 3, "raman_active": true, "kinetic_energy": "O 78%, P 22%"}, {"frequency_cm-1": 586, "symmetry": "A (∥ b)", "relative_intensity": 2, "raman_active": true, "kinetic_energy": "O 77%, P 23%"}, {"frequency_cm-1": 589, "symmetry": "B (⊥ b)", "relative_intensity": 1, "raman_active": true, "kinetic_energy": "O 78%, P 22%"}, {"frequency_cm-1": 663, "symmetry": "A (∥ b)", "relative_intensity": 1, "raman_active": true, "kinetic_energy": "P 54%, O 46%"}, {"frequency_cm-1": 672, "symmetry": "B (⊥ b)", "relative_intensity": 2, "raman_active": true, "kinetic_energy": "P 53%, O 47%"}, {"frequency_cm-1": 711, "symmetry": "A (∥ b)", "relative_intensity": 0, "raman_active": true, "kinetic_energy": "P 51%, O 49%"}, {"frequency_cm-1": 715, "symmetry": "B (⊥ b)", "relative_intensity": 0, "raman_active": true, "kinetic_energy": "O 51%, P 49%"}, {"frequency_cm-1": 738, "symmetry": "A (∥ b)", "relative_intensity": 12, "raman_active": true, "kinetic_energy": "O 51%, P 49%"}, {"frequency_cm-1": 749, "symmetry": "B (⊥ b)", "relative_intensity": 3, "raman_active": true, "kinetic_energy": "O 52%, P 48%"}, {"frequency_cm-1": 776, "symmetry": "A (∥ b)", "relative_intensity": 4, "raman_active": true, "kinetic_energy": "P 75%, O 25%", "motion": "stretches P–O"}, {"frequency_cm-1": 783, "symmetry": "B (⊥ b)", "relative_intensity": 9, "raman_active": true, "kinetic_energy": "P 74%, O 26%", "motion": "stretches P–O"}, {"frequency_cm-1": 894, "symmetry": "A (∥ b)", "relative_intensity": 0, "raman_active": true, "kinetic_energy": "O 86%", "motion": "stretches P–O"}, {"frequency_cm-1": 895, "symmetry": "B (⊥ b)", "relative_intensity": 100, "raman_active": true, "kinetic_energy": "O 86%", "motion": "stretches P–O"}, {"frequency_cm-1": 1001, "symmetry": "B (⊥ b)", "relative_intensity": 53, "raman_active": true, "kinetic_energy": "O 75%, P 25%", "motion": "stretches P–O"}, {"frequency_cm-1": 1003, "symmetry": "A (∥ b)", "relative_intensity": 75, "raman_active": true, "kinetic_energy": "O 77%, P 23%", "motion": "stretches P–O"}, {"frequency_cm-1": 1021, "symmetry": "B (⊥ b)", "relative_intensity": 85, "raman_active": true, "kinetic_energy": "O 81%, P 19%", "motion": "stretches P–O"}, {"frequency_cm-1": 1037, "symmetry": "A (∥ b)", "relative_intensity": 4, "raman_active": true, "kinetic_energy": "O 80%, P 20%", "motion": "stretches P–O"}, {"frequency_cm-1": 1068, "symmetry": "B (⊥ b)", "relative_intensity": 8, "raman_active": true, "kinetic_energy": "O 93%", "motion": "stretches P–O"}, {"frequency_cm-1": 1069, "symmetry": "A (∥ b)", "relative_intensity": 0, "raman_active": true, "kinetic_energy": "O 97%", "motion": "stretches P–O"}, {"frequency_cm-1": 1073, "symmetry": "B (⊥ b)", "relative_intensity": 33, "raman_active": true, "kinetic_energy": "O 76%, P 24%", "motion": "stretches P–O"}, {"frequency_cm-1": 1075, "symmetry": "A (∥ b)", "relative_intensity": 3, "raman_active": true, "kinetic_energy": "O 73%, P 27%", "motion": "stretches P–O"}, {"frequency_cm-1": 1112, "symmetry": "B (⊥ b)", "relative_intensity": 0, "raman_active": true, "kinetic_energy": "O 80%, P 20%", "motion": "stretches P–O"}, {"frequency_cm-1": 1117, "symmetry": "A (∥ b)", "relative_intensity": 2, "raman_active": true, "kinetic_energy": "O 79%, P 21%", "motion": "stretches P–O"}, {"frequency_cm-1": 1123, "symmetry": "A (∥ b)", "relative_intensity": 0, "raman_active": true, "kinetic_energy": "O 77%, P 23%", "motion": "stretches P–O"}, {"frequency_cm-1": 1124, "symmetry": "B (⊥ b)", "relative_intensity": 20, "raman_active": true, "kinetic_energy": "O 77%, P 23%", "motion": "stretches P–O"}, {"frequency_cm-1": 1168, "symmetry": "B (⊥ b)", "relative_intensity": 0, "raman_active": true, "kinetic_energy": "O 69%, P 31%", "motion": "stretches P–O"}, {"frequency_cm-1": 1175, "symmetry": "A (∥ b)", "relative_intensity": 1, "raman_active": true, "kinetic_energy": "O 71%, P 29%", "motion": "stretches P–O"}, {"frequency_cm-1": 1208, "symmetry": "A (∥ b)", "relative_intensity": 1, "raman_active": true, "kinetic_energy": "O 56%, P 44%", "motion": "stretches P–O"}, {"frequency_cm-1": 1218, "symmetry": "A (∥ b)", "relative_intensity": 10, "raman_active": true, "kinetic_energy": "O 55%, P 45%", "motion": "stretches P–O"}, {"frequency_cm-1": 1226, "symmetry": "B (⊥ b)", "relative_intensity": 92, "raman_active": true, "kinetic_energy": "O 55%, P 45%", "motion": "stretches P–O"}, {"frequency_cm-1": 1228, "symmetry": "A (∥ b)", "relative_intensity": 21, "raman_active": true, "kinetic_energy": "O 54%, P 46%", "motion": "stretches P–O"}, {"frequency_cm-1": 1243, "symmetry": "B (⊥ b)", "relative_intensity": 8, "raman_active": true, "kinetic_energy": "O 54%, P 46%", "motion": "stretches P–O"}, {"frequency_cm-1": 1244, "symmetry": "A (∥ b)", "relative_intensity": 89, "raman_active": true, "kinetic_energy": "O 53%, P 47%", "motion": "stretches P–O"}, {"frequency_cm-1": 1247, "symmetry": "B (⊥ b)", "relative_intensity": 58, "raman_active": true, "kinetic_energy": "O 55%, P 45%", "motion": "stretches P–O"}, {"frequency_cm-1": 1321, "symmetry": "B (⊥ b)", "relative_intensity": 2, "raman_active": true, "kinetic_energy": "O 55%, P 45%", "motion": "stretches P–O"}]}, "structure": {"cell": {"a": 7.335, "b": 8.585, "c": 8.104, "beta": 92.06}, "sites": [["K", "2a", 0.2298, 0.0104, 0.2798], ["La", "2a", 0.2661, 0.693, 0.758], ["P", "2a", 0.0674, 0.0705, 0.899], ["P", "2a", 0.1236, 0.4397, 0.3954], ["P", "2a", 0.3969, 0.2686, 0.8922], ["P", "2a", 0.4979, 0.0457, 0.6195], ["O", "2a", 0.0413, 0.2869, 0.3491], ["O", "2a", 0.0468, 0.5727, 0.2724], ["O", "2a", 0.0582, 0.6045, 0.9649], ["O", "2a", 0.1091, 0.4982, 0.5672], ["O", "2a", 0.1855, 0.9311, 0.9248], ["O", "2a", 0.1873, 0.2224, 0.8641], ["O", "2a", 0.3326, 0.4323, 0.3467], ["O", "2a", 0.3299, 0.9481, 0.6113], ["O", "2a", 0.4186, 0.4266, 0.8206], ["O", "2a", 0.4556, 0.2387, 0.0676], ["O", "2a", 0.4708, 0.6475, 0.5258], ["O", "2a", 0.491, 0.6456, 0.2144]], "relaxed_in": "r²SCAN", "starting_structure": "a calculated one from the Materials Project"}, "ground_state": {"method": "r²SCAN", "program": "dft", "energy_above_hull_meV_per_atom": 0, "magnetic_order": "none"}, "notes_on_the_results": {"notes": ["The second strongest line, at 1226 cm⁻¹, is 92% as strong as the strongest, so a small error could make them change places.", "The Born charges, as means over directions and each element's atoms, are 1.21 for K, 4.35 for La, 3.65 for P and −1.68 for O. A line's dipole needn't follow from the mean Born charges, since their principal values run from −3.50 to −0.85 for O."]}, "run_times": {"this_property": ["r²SCAN DFPT Γ-point phonons, permittivity and Born charges with their ground state (36 atoms, 3×3×3 k-mesh, further k-points of its own for the field's response): 1.8 min on 16 vCPUs (AMD EPYC)."]}}